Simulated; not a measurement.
{"material": "amorphous Hf₀.₅Ti₀.₅O₁.₂₂N₀.₅₂ on Si", "family": "amorphous insulators on silicon, germanium and other cubic channels", "design": {"channel": "Si", "host": "Hf", "guest": "Ti", "share": 0.5, "nitrogen": 0.3}, "what": "one cell of amorphous Hf₀.₅Ti₀.₅O₁.₂₂N₀.₅₂", "formula": "Hf19Ti19N20O46", "method": "Quenched from the melt with the learned potential PET-MAD, which also gave the vibrations, and relaxed with its cell in r²SCAN (our DFT code). The gap with vibrations is from one snapshot, so its difference from the gap at rest is noisy. A gap is at Γ. It passes over one filled level for every 20 anions, and up to as many empty ones that are spread over fewer than ten atoms. The optical permittivity is from r²SCAN in VASP.", "check_against_measurements": {"summary": "This method failed its check, against internal photoemission from one group on 12 channels and photoemission from seven groups on silicon. Between channels, a change in the insulator's conduction edge over the channel's valence edge was 0.68 eV off (root mean square), where 0.5 was allowed and predicting no change gives 0.70. A change of insulator was 0.69 eV off for electrons, against 0.64, and 0.87 for holes, against 0.92. Without silica, both were about twice as far off as predicting no change. Against internal photoemission, the conduction edges of insulators other than silica lay 0.5 eV too low on silicon, on average, and 0.5 eV too high on germanium. Barriers for holes were 0.7 eV too high on average, and Al₂O₃'s and HfO₂'s on silicon 0.9 to 2.3 eV too high. Nine of the alloy channels weren't compared, SiGe among them. The channel's gap, which the barrier for electrons subtracts, is unchecked, as are the density, the permittivity and the bonds.", "properties": {}}, "caveats": ["By our own rule, a cell is partly crystallised if its cations' strongest Bragg peak is over half a perfect crystal's. Glassy ones have 0.15 to 0.4 of it, and some lie between.", "The hybrid's gaps of these glasses can miss those of real films by about 2 eV either way. Silica's is 9.9 eV against a measured 8.9 (Afanas'ev and Stesmans, 2000)."], "quench_ps": 14.1, "partly_crystallised": false, "density_g_cm3": 6.635, "optical_permittivity_zz": 5.329, "gap_ev": {"r2scan": 2.547, "hse06": 3.521, "dielectric_dependent_pbe0": 3.76, "dielectric_dependent_pbe0_with_vibrations": 3.539}, "cations": {"Hf": {"anions_around": 6.211, "median_bond_angstrom": 2.128}, "Ti": {"anions_around": 5.316, "median_bond_angstrom": 1.961}}, "largest_force_left_ev_angstrom": 0.027, "structure_from_learned_potential": {"lattice_angstrom": [[11.001, 0.0, 0.0], [0.0, 11.001, 0.0], [0.0, 0.0, 11.001]], "sites_fractional": [["N", 0.8634, 0.6067, 0.983], ["O", 0.9033, 0.5642, 0.4363], ["Hf", 0.8356, 0.8748, 0.3214], ["O", 0.1263, 0.9953, 0.8745], ["Hf", 0.6056, 0.7749, 0.5013], ["Ti", 0.2965, 0.9676, 0.9046], ["O", 0.9384, 0.7491, 0.7533], ["N", 0.3125, 0.5607, 0.2292], ["Ti", 0.9535, 0.3902, 0.4068], ["O", 0.9886, 0.8033, 0.9873], ["O", 0.6616, 0.6516, 0.3625], ["O", 0.6664, 0.6942, 0.0977], ["Ti", 0.6141, 0.5121, 0.7293], ["O", 0.4223, 0.846, 0.9033], ["O", 0.8995, 0.4798, 0.2234], ["Hf", 0.6151, 0.2967, 0.2331], ["Hf", 0.9641, 0.68, 0.5768], ["N", 0.7407, 0.3714, 0.3851], ["Ti", 0.2661, 0.5849, 0.0657], ["O", 0.1438, 0.6956, 0.5564], ["Ti", 0.7283, 0.3005, 0.8764], ["O", 0.0762, 0.2368, 0.796], ["Hf", 0.6255, 0.2556, 0.5064], ["Hf", 0.7574, 0.7997, 0.759], ["O", 0.1034, 0.4707, 0.3525], ["Ti", 0.3469, 0.1486, 0.1443], ["O", 0.0067, 0.0714, 0.6304], ["O", 0.9835, 0.7875, 0.4094], ["Ti", 0.4673, 0.9739, 0.6383], ["O", 0.3538, 0.034, 0.7605], ["N", 0.3697, 0.0123, 0.2425], ["Ti", 0.3043, 0.8617, 0.2008], ["O", 0.6105, 0.6157, 0.6037], ["Hf", 0.4907, 0.6016, 0.2807], ["O", 0.1985, 0.9491, 0.4909], ["N", 0.4353, 0.6724, 0.4491], ["Ti", 0.0905, 0.2028, 0.2117], ["Hf", 0.1728, 0.3025, 0.9394], ["O", 0.3929, 0.079, 0.9815], ["N", 0.0841, 0.5925, 0.0971], ["O", 0.9254, 0.0804, 0.977], ["Hf", 0.2875, 0.4165, 0.342], ["Hf", 0.2888, 0.7819, 0.5066], ["N", 0.7694, 0.1481, 0.5475], ["Hf", 0.0272, 0.639, 0.8722], ["O", 0.0008, 0.5449, 0.6984], ["N", 0.6443, 0.14, 0.8907], ["Hf", 0.4616, 0.1755, 0.8254], ["N", 0.6144, 0.8985, 0.6754], ["O", 0.7994, 0.3835, 0.0025], ["N", 0.479, 0.4338, 0.3747], ["N", 0.5642, 0.1622, 0.3584], ["Ti", 0.3654, 0.6947, 0.8128], ["Ti", 0.4464, 0.5084, 0.5342], ["O", 0.8423, 0.9648, 0.7725], ["O", 0.2296, 0.8868, 0.0536], ["N", 0.6655, 0.8995, 0.3698], ["O", 0.9358, 0.0066, 0.3983], ["O", 0.6611, 0.6497, 0.841], ["Ti", 0.0946, 0.9254, 0.3753], ["N", 0.1881, 0.7895, 0.3039], ["O", 0.4261, 0.6244, 0.9777], ["N", 0.9704, 0.3224, 0.552], ["Ti", 0.9638, 0.4699, 0.0688], ["Hf", 0.7433, 0.0525, 0.0378], ["N", 0.8468, 0.2112, 0.7801], ["O", 0.6364, 0.4835, 0.1808], ["O", 0.2097, 0.6713, 0.8719], ["O", 0.4554, 0.9196, 0.4767], ["O", 0.8817, 0.7154, 0.2212], ["Ti", 0.9778, 0.0919, 0.7931], ["N", 0.5773, 0.4041, 0.8917], ["Hf", 0.6852, 0.5357, 0.9976], ["Hf", 0.5521, 0.8199, 0.0345], ["O", 0.3609, 0.8046, 0.6748], ["Hf", 0.7125, 0.0778, 0.7115], ["N", 0.5349, 0.1354, 0.6494], ["Hf", 0.9534, 0.3679, 0.7312], ["O", 0.7714, 0.4304, 0.7531], ["O", 0.5963, 0.9698, 0.1292], ["O", 0.4619, 0.262, 0.1376], ["Ti", 0.761, 0.5229, 0.3204], ["O", 0.2419, 0.2469, 0.2686], ["O", 0.7907, 0.7637, 0.5743], ["Ti", 0.4067, 0.4462, 0.8875], ["O", 0.7233, 0.8631, 0.9529], ["O", 0.2926, 0.4562, 0.519], ["O", 0.0425, 0.3158, 0.0985], ["N", 0.2773, 0.434, 0.015], ["Ti", 0.9293, 0.1469, 0.5058], ["O", 0.0895, 0.0257, 0.2219], ["N", 0.3324, 0.3024, 0.8312], ["Hf", 0.0517, 0.6368, 0.2802], ["O", 0.038, 0.4443, 0.8988], ["O", 0.86, 0.9339, 0.1474], ["Hf", 0.0483, 0.9644, 0.0444], ["O", 0.5575, 0.3895, 0.6152], ["O", 0.1901, 0.1535, 0.0575], ["N", 0.4232, 0.551, 0.7437], ["Ti", 0.5371, 0.0024, 0.3189], ["O", 0.9823, 0.2321, 0.3353], ["O", 0.4486, 0.7743, 0.1849], ["Ti", 0.8374, 0.7566, 0.0599], ["O", 0.7284, 0.1912, 0.1458]]}, "structure_after_r2scan": {"lattice_angstrom": [[10.864, -0.143, 0.001], [-0.143, 11.09, 0.004], [0.001, 0.004, 11.046]], "sites_fractional": [["N", 0.8638, 0.6061, 0.9869], ["O", 0.9056, 0.5635, 0.4372], ["Hf", 0.8356, 0.8735, 0.321], ["O", 0.1242, 0.9999, 0.8743], ["Hf", 0.6053, 0.7759, 0.5025], ["Ti", 0.293, 0.965, 0.9018], ["O", 0.9388, 0.7509, 0.7531], ["N", 0.3148, 0.5569, 0.2301], ["Ti", 0.9535, 0.3897, 0.4079], ["O", 0.9873, 0.8053, 0.9852], ["O", 0.6683, 0.6537, 0.3629], ["O", 0.6638, 0.6917, 0.099], ["Ti", 0.6159, 0.5112, 0.7284], ["O", 0.421, 0.846, 0.9009], ["O", 0.9032, 0.484, 0.2256], ["Hf", 0.6218, 0.2922, 0.2301], ["Hf", 0.9613, 0.6804, 0.5773], ["N", 0.7429, 0.3709, 0.3859], ["Ti", 0.2714, 0.5852, 0.0696], ["O", 0.1421, 0.6878, 0.5466], ["Ti", 0.7278, 0.3007, 0.8795], ["O", 0.0787, 0.2423, 0.7934], ["Hf", 0.6241, 0.2546, 0.5071], ["Hf", 0.7583, 0.8033, 0.7597], ["O", 0.1044, 0.4714, 0.3533], ["Ti", 0.3463, 0.149, 0.1435], ["O", 0.0078, 0.0753, 0.6296], ["O", 0.9824, 0.7885, 0.4108], ["Ti", 0.4663, 0.974, 0.6348], ["O", 0.3531, 0.0297, 0.7589], ["N", 0.368, 0.0138, 0.2409], ["Ti", 0.3016, 0.864, 0.198], ["O", 0.6089, 0.6127, 0.6014], ["Hf", 0.4952, 0.6044, 0.2789], ["O", 0.1984, 0.9455, 0.4958], ["N", 0.4384, 0.6737, 0.4454], ["Ti", 0.0883, 0.2023, 0.2121], ["Hf", 0.1684, 0.304, 0.9427], ["O", 0.3877, 0.079, 0.98], ["N", 0.0883, 0.596, 0.1008], ["O", 0.9247, 0.0815, 0.9772], ["Hf", 0.2865, 0.4143, 0.3443], ["Hf", 0.289, 0.7786, 0.5013], ["N", 0.768, 0.1493, 0.5467], ["Hf", 0.0251, 0.6414, 0.8718], ["O", 0.9972, 0.5483, 0.701], ["N", 0.6431, 0.1403, 0.891], ["Hf", 0.4599, 0.1741, 0.8264], ["N", 0.6123, 0.8983, 0.6746], ["O", 0.7958, 0.3835, 0.0069], ["N", 0.4803, 0.4373, 0.3743], ["N", 0.5658, 0.1619, 0.3566], ["Ti", 0.3665, 0.6953, 0.8098], ["Ti", 0.4511, 0.5071, 0.5303], ["O", 0.842, 0.9677, 0.7734], ["O", 0.2247, 0.8873, 0.0518], ["N", 0.664, 0.8996, 0.3685], ["O", 0.9352, 0.0053, 0.401], ["O", 0.6664, 0.646, 0.8381], ["Ti", 0.0959, 0.926, 0.3778], ["N", 0.1895, 0.7912, 0.307], ["O", 0.4327, 0.6287, 0.979], ["N", 0.9724, 0.323, 0.5523], ["Ti", 0.9673, 0.4729, 0.0708], ["Hf", 0.7404, 0.0489, 0.0357], ["N", 0.8477, 0.213, 0.7813], ["O", 0.6394, 0.4808, 0.1832], ["O", 0.2094, 0.6741, 0.8695], ["O", 0.454, 0.9192, 0.4738], ["O", 0.8852, 0.7171, 0.2213], ["Ti", 0.9808, 0.0965, 0.7914], ["N", 0.5774, 0.4028, 0.8909], ["Hf", 0.6835, 0.5345, 0.9987], ["Hf", 0.5485, 0.8131, 0.0316], ["O", 0.3593, 0.8011, 0.6711], ["Hf", 0.7134, 0.0795, 0.712], ["N", 0.5352, 0.1352, 0.6504], ["Hf", 0.955, 0.3702, 0.7316], ["O", 0.7711, 0.4276, 0.7542], ["O", 0.5926, 0.9646, 0.1262], ["O", 0.4664, 0.2613, 0.134], ["Ti", 0.7627, 0.5226, 0.3212], ["O", 0.2427, 0.2457, 0.2691], ["O", 0.7897, 0.7656, 0.5749], ["Ti", 0.4063, 0.4445, 0.886], ["O", 0.7204, 0.861, 0.9508], ["O", 0.2936, 0.4551, 0.5195], ["O", 0.0425, 0.3186, 0.1026], ["N", 0.2776, 0.4369, 0.0124], ["Ti", 0.9298, 0.1481, 0.5053], ["O", 0.089, 0.0259, 0.2236], ["N", 0.3316, 0.299, 0.8372], ["Hf", 0.0516, 0.6371, 0.2856], ["O", 0.0369, 0.4464, 0.9011], ["O", 0.8581, 0.9318, 0.1466], ["Hf", 0.045, 0.9671, 0.045], ["O", 0.5561, 0.3886, 0.6138], ["O", 0.1861, 0.1556, 0.0593], ["N", 0.424, 0.5512, 0.7472], ["Ti", 0.5374, 0.0016, 0.3191], ["O", 0.9815, 0.2325, 0.3373], ["O", 0.4417, 0.7732, 0.1835], ["Ti", 0.8377, 0.7561, 0.0621], ["O", 0.7316, 0.1847, 0.1467]]}, "run_times": ["r²SCAN and HSE06 on the channel's crystal in our DFT code (8 atoms): 26 s on 16 vCPUs (Intel Xeon).", "melt, quench and vibrations of the glass with PET-MAD, 6 runs (104 atoms): 1,940 to 2,462 s each on 4 vCPUs (AMD EPYC).", "r²SCAN relaxation of the glass in our DFT code, 6 runs (104 atoms): 212 to 543 s each on 16 vCPUs (AMD EPYC, Intel Xeon).", "levels of the glass in our DFT code, once with HSE06 and twice with dielectric-dependent PBE0, 6 runs (104 atoms): 396 to 839 s each on 16 vCPUs (AMD EPYC, Intel Xeon).", "melt and quench of the insulator on the channel with PET-MAD, 10 runs (217 atoms): 717 to 1,630 s each on 16 vCPUs (AMD EPYC, Intel Xeon).", "r²SCAN relaxation of the stack in our DFT code, 10 runs (217 atoms): 202 to 380 s each on 16 vCPUs (Intel Xeon)."]}